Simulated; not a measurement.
{"formula": "Ti8CoAu3", "space_group": "P4/mmm", "property": "relaxed structure and formation energy", "method": {"name": "r²SCAN", "program": "our DFT code", "known_error": "On magnetic metals in our tests, it missed measured formation enthalpies by 0.08 eV per atom and volumes by 2% on average. Its competing phases and elements may have used any of our builds. Put on one zero, their energies agreed within 0.13 meV per atom in nine of ten, but about one magnetic run in fifty ended in another state."}, "notes": ["The values with spin–orbit coupling rest on a further run, with no atom moved and the spins started along c. All the others leave it out. In our tests on six compounds, our DFT code and VASP differed by 0.01 eV per atom on average in the coupling's effect on the formation energy.", "The hull is built from a list of measured and predicted phases of these elements, in the same method. Most of those were relaxed by a learned potential and then loosely by DFT, which in a few left the potential's cell as it was.", "In our tests the cohesive energies of 22 transition metals missed by 0.4 eV per atom on average, and a compound carries its elements' errors in proportion.", "The states at the Fermi level are averaged over about 0.1 eV.", "A label such as Ti1 counts that element's sites, in the structure's order.", "The formation energy is relative to ω-Ti (lower in r²SCAN than its usual form), ferromagnetic fcc Co (lower in r²SCAN than its usual form) and fcc Au.", "Our list of phases has no other structure of this formula, so none was compared.", "r²SCAN puts the magnetic metals Cr, Fe and Co too low in energy beside many of their compounds, so one that has been made can seem unstable, most of all where that element is among its competing phases. In our tests, the formation energies of CoSb, Co₂P, Zr₂Co, HfCo₂, FeGe, FeSi and Cr₃Si lay about 0.1 to 0.2 eV per atom above measured ones, but those of Pt's alloys with Cr or Fe (CrPt₃, FePt, FePt₃ and Fe₃Pt) lay about as far below.", "r²SCAN can give a metal moments that are too large, or that the real one lacks, and can choose the wrong order."], "caution": "Some of these results are doubtful; see the notes after them.", "structure": {"cell": {"a": 3.001, "c": 21.764}, "sites": [["Ti", "2g", 0, 0, 0.1535], ["Ti", "2g", 0, 0, 0.3279], ["Ti", "2h", 0.5, 0.5, 0.0687], ["Ti", "2h", 0.5, 0.5, 0.413], ["Co", "1a", 0, 0, 0], ["Au", "1b", 0, 0, 0.5], ["Au", "2h", 0.5, 0.5, 0.2413]], "relaxed_in": "r²SCAN", "before_relaxation": {"source": "a guess, made by putting other elements into a structure that a learned potential had relaxed, and scaling its cell", "space_group": "P4/mmm", "cell": {"a": 3.027, "c": 21.454}, "sites": [["Ti", "2g", 0, 0, 0.1615], ["Ti", "2g", 0, 0, 0.3272], ["Ti", "2h", 0.5, 0.5, 0.0727], ["Ti", "2h", 0.5, 0.5, 0.4169], ["Co", "1a", 0, 0, 0], ["Au", "1b", 0, 0, 0.5], ["Au", "2h", 0.5, 0.5, 0.2444]]}}, "values": {"formation_energy_eV_per_atom": -0.344, "energy_above_hull_meV_per_atom": 62, "cohesive_energy_eV_per_atom": 4.72, "band_gap_eV": 0.0, "states_at_fermi_level_per_eV_per_atom": 0.47, "unenhanced_sommerfeld_coefficient_mJ_per_K2_per_mol_of_atoms": 1.1, "density_g_per_cm3": 8.75, "volume_Å3_per_atom": 16.34, "magnetic_order": "antiferromagnetic", "kind_of_order_is_decided_in_this_method": false, "net_moment_μB_per_formula_unit": 0.0, "formation_energy_with_spin_orbit_eV_per_atom": -0.361, "band_gap_with_spin_orbit_eV": 0.0, "states_at_fermi_level_with_spin_orbit_per_eV_per_atom": 0.48, "dimensions_of_bonding": 3, "is_polar": false, "nearest_neighbours_Å": {"Ti–Co": 2.6, "Ti–Ti": 2.81, "Ti–Au": 2.84}, "neighbours": {"Ti1, Ti2 and Ti4": "8 Ti at 2.81 to 3.00 Å and 4 Au at 2.84 to 2.86 Å", "Ti3": "4 Co at 2.60 Å and 9 Ti (4 at 2.81, 1 at 2.99 and 4 at 3.00 Å)", "Co": "8 Ti at 2.60 Å and 4 Co at 3.00 Å", "Au1 and Au2": "8 Ti at 2.84 to 2.86 Å and 4 Au at 3.00 Å [cuboctahedron]"}, "lowest_mixture_of_other_formulas": [{"formula": "Ti3Au", "space_group": "Pm-3n", "share_of_atoms": 0.667, "formation_energy_eV_per_atom": -0.387, "structure_is_from": "the Materials Project"}, {"formula": "TiAu", "space_group": "Pmma", "share_of_atoms": 0.167, "formation_energy_eV_per_atom": -0.478, "structure_is_from": "the Materials Project"}, {"formula": "TiCo", "space_group": "Pm-3m", "share_of_atoms": 0.167, "formation_energy_eV_per_atom": -0.408, "structure_is_from": "the Materials Project"}], "energy_above_that_mixture_meV_per_atom": 62}, "notes_on_the_results": {"notes": ["DFT reaches this structure both by itself and after a learned potential has taken the relaxation's first steps. No distortion of lower symmetry was looked for, except any that an order of spins or orbitals brings, so the crystal may be unstable against one.", "The magnetic order is undecided, since the lowest states are too close to rank with confidence."]}, "run_times": {"relaxation_and_ground_state": ["The learned potential PET-OMat, first guess at the structure, which DFT may not use (12 atoms): 9 s on 4 vCPUs (AMD EPYC).", "Our DFT code, r²SCAN single point, 7 runs (12 atoms): from 30 s (242 k-points, light settings) to 79 s (324 k-points, spin-polarised, light settings) on 4 vCPUs (Intel Xeon), summing to 5.8 min.", "Our DFT code, r²SCAN single point, 10 runs (spin-polarised): from 11 s (12 atoms, 400 k-points, light settings) to 2.4 min (48 atoms, 100 k-points, light settings) on 16 vCPUs, summing to 7.5 min.", "Our DFT code, r²SCAN relaxation, 2 runs (12 atoms, spin-polarised): 12 s (98 k-points, 6 steps) and 15 s (196 k-points, 5 steps) on 16 vCPUs (AMD EPYC).", "Our DFT code, r²SCAN single point with band energies (24 atoms, 256 k-points, bands at 91 k-points, spin-polarised): 66 s on 16 vCPUs (AMD EPYC).", "Our DFT code, r²SCAN single point with density of states (24 atoms, 98 k-points, 784-point k-mesh for the density of states, spin-polarised): 52 s on 16 vCPUs (Intel Xeon).", "Our DFT code, r²SCAN+SOC single point with density of states (24 atoms, 98 k-points, 784-point k-mesh for the density of states): 2.2 min on 16 vCPUs (AMD EPYC).", "Together these used 3.6 vCPU-hours."]}}